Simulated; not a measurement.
{"formula": "V3Ge", "space_group": "Pm-3n", "property": "the elastic constants, and the bulk, shear and Young's moduli", "method": {"name": "small strains, starting from the crystal as relaxed in PBE+D3", "program": "our DFT code", "run_in": "PBE+D3", "as_run": ["Our DFT code strained the relaxed crystal, in PBE+D3."], "in_general": "The cell is strained slightly along each independent direction, its atoms are relaxed, and the elastic constants are read from the stresses, in the ground state's own method and magnetic order. The moduli are Hill's means for a dense polycrystal at 0 K. They say how a perfect crystal gives at first, and nothing of when it yields or breaks. Our DFT code, VASP or ABINIT gives the forces and stresses, and our own scripts fit the constants to them. Outside our DFT code they also relax the atoms, and they correct VASP's stress for its cutoff."}, "notes": ["Our DFT code strained the relaxed crystal, in PBE+D3."], "structure": {"cell": {"a": 4.697}, "sites": [["V", "6c", 0.25, 0, 0.5], ["Ge", "2a", 0, 0, 0]], "relaxed_in": "PBE+D3", "starting_structure": "a measured one from the Crystallography Open Database"}, "values": {"bulk_modulus_in_GPa": 202, "shear_modulus_in_GPa": 54, "Young's_modulus_in_GPa": 148}, "notes_on_the_results": {"notes": ["Elastic constants in GPa (atoms relaxed under strains of about 2%): C₁₁ = 266, C₁₂ = 170, C₄₄ = 58.0.", "A polycrystal, by Hill's mean: bulk modulus 202 GPa, shear modulus 53.7 GPa, Young's modulus 148 GPa, Poisson's ratio 0.38."]}, "run_times": {"this_calculation": ["Our DFT code, PBE+D3 relaxation in a fixed cell for the elastic constants, 2 runs (8 atoms, 15×15×15 k-mesh): 39 s (5 steps) and 47 s (6 steps) on 16 vCPUs (AMD EPYC)."]}}